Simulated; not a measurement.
{"formula": "Zr3Ti2Bi3", "space_group": "P6_3/mcm", "property": "Bader charges", "method": {"name": "r²SCAN, with Bader's analysis of the density", "program": "our DFT code", "known_error": "In our tests on over 100 crystals, our DFT code's and VASP's mean charges of an element differed by 0.01 e in the median, and by about 0.3 e at most, in perchlorates, where our DFT code's match a calculation with all the electrons."}, "notes": ["A Bader charge is not an oxidation state: in a salt it's usually smaller, and in an alloy it also counts how the atoms share the space.", "Our own script averages the atoms' charges, and gives any maximum of the density on a bond between two like atoms of a non-metal or metalloid to those atoms.", "Electrons between the atoms, as in an electride, count as an atom's unless the density has a maximum there.", "The values leave out spin–orbit coupling."], "caution": "The crystal's structure or ground state is in some doubt; see the notes after the results.", "values": {"mean_charges_e": {"Zr": 0.95, "Ti": 0.91, "Bi": -1.55}, "mean_basin_volumes_Å3": {"Zr": 19.5, "Ti": 13.4, "Bi": 30.6}}, "structure": {"cell": {"a": 8.469, "c": 5.699}, "sites": [["Zr", "6g", 0.2364, 0, 0.25], ["Ti", "4d", "1/3", "2/3", 0], ["Bi", "6g", 0.6016, 0, 0.25]], "relaxed_in": "r²SCAN", "starting_structure": "a calculated one from the Alexandria database"}, "ground_state": {"method": "r²SCAN", "program": "our DFT code", "energy_above_hull_meV_per_atom": 74, "magnetic_order": "ferromagnetic", "kind_of_order_is_decided_in_this_method": false}, "notes_on_the_results": {"notes": ["The remaining notes are on the crystal's structure and ground state.", "The magnetic order is undecided, since the lowest states are too close to rank with confidence. DFT often gives a metal weak moments that the real one lacks, so this one's may not be real."]}, "run_times": {"this_property": ["Our DFT code, r²SCAN single point with Bader charges (16 atoms, 324 k-points, spin-polarised): 91 s on 16 vCPUs (Intel Xeon)."]}}